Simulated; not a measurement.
{"formula": "HfV2O7", "space_group": "Pa-3", "property": "point defect", "of": {"defect": "Si on V's site"}, "method": {"name": "r²SCAN supercell at one k-point, searched from several starting structures in PBEsol, relaxed in VASP, given its energies by single points in our DFT code, corrected for its size, and set against HSE06's band edges", "program": "VASP 6.6.1 for the supercells' structures, with our DFT code for their energies, our DFT code for the band edges and the permittivity, and pydefect 0.10.1 for the correction", "known_error": "Twenty-four acceptors' levels were 0.26 eV from measured ones on average, and mostly too deep, and localised holes were up to 0.8 eV too deep; formation energies were 0.5 eV off for Schottky and Frenkel pairs, nearly all in halides, and a like calculation of neutral oxygen vacancies was 0.8 eV off. All those tests but the oxygen vacancies' had VASP's energies for the supercells, and not our DFT code's. The cells weren't relaxed again in our DFT code, which would usually change the energies only slightly. A capture's relaxation and emission peak are more sensitive to that."}, "notes": ["Only the nearest neighbours are listed, so longer bonds may be left out. In such a compound of V, HSE06's gap may be too wide as well as too narrow, and the levels' depths err with it. The edges' error also passes into the formation energies of charged states, and of those with a shallow or localised carrier.", "The remaining notes are on the crystal's structure and ground state.", "In our tests on thirteen oxides of pentavalent V, the gap in r²SCAN was from 13% narrower than the measured one to 30% wider, and more often wider."], "caution": "Some of these results are doubtful; see the notes after them.", "structure": {"cell": {"a": 8.874}, "sites": [["Hf", "4a", 0, 0, 0], ["V", "8c", 0.3854, 0.3854, 0.3854], ["O", "4b", 0.5, 0.5, 0.5], ["O", "24d", 0.0634, 0.7039, 0.4078]], "relaxed_in": "r²SCAN", "starting_structure": "a calculated one from the Materials Project"}, "values": {"host_band_gap_eV": 4.14, "stable_charges": [0, -1], "further_charges_may_be_stable": true, "transition_levels": [{"charges": "0/-1", "above_valence_band_eV": 1.42, "below_conduction_band_eV": 2.72, "kind": "hole localised at the defect"}], "formation_energy_with_fermi_level_at_valence_band_top_eV": {"+1": null, "0": 2.13, "-1": 3.56}, "formation_energy_with_fermi_level_in_mid_gap_eV": 1.49, "growth_for_these_energies": {"favours_the_defect": "most", "chemical_potentials_from_elements_at_0_K_eV": {"Si": -6.86, "V": -6.01}, "in_equilibrium_with": ["O₂ gas at 1000 K and 1 bar", "solid SiO₂ from the Materials Project", "solid HfSiO₄ from the Materials Project"]}, "unpaired_electrons": {"0": 1, "-1": 0}, "capture_of_a_carrier": {"charge_before": 0, "captures": "electron", "zero_phonon_line_eV": 2.72, "relaxation_energy_eV": 1.17, "mean_phonon_energy_meV": 65, "huang_rhys_factor": 18.1, "classical_barrier_to_nonradiative_capture_eV": 0.51, "emission_peak_if_radiative_eV": 1.55, "emission_width_at_300_K_eV": 0.7}}, "ground_state": {"method": "r²SCAN", "program": "our DFT code", "energy_above_hull_meV_per_atom": 0, "magnetic_order": "none"}, "notes_on_the_results": {"notes": ["Charges from +3 to −1 were calculated, in a supercell of 80 atoms whose images lie 12.6 Å apart. There, at one mean-value k-point, away from Γ, VASP relaxed 15 defect structures with PBEsol, and then, with r²SCAN, the best at each charge that the defect held. A relaxation stops, often at its first step in the second functional, once it is predicted to gain under 4 meV more in the first or 8 meV in the second, and that gain is counted. One that runs out of steps may have up to 50 meV left. The size correction (after Kumagai and Oba) uses a static permittivity of 14.4.", "Aligned by the mean electrostatic potential, HSE06's valence-band top lies 0.68 eV below r²SCAN's, and its conduction-band bottom 0.47 eV above r²SCAN's, whose gap is 3.00 eV with the supercell's settings. These values leave out spin–orbit coupling, which hardly changes the ground state's gap. Unless it is said below, a deep level stays put while those edges move, so its depth changes by that edge's shift.", "The formation energies and levels are from single points in our DFT code with r²SCAN, at the same k-point, on the structures that VASP relaxed: the perfect cell's and the defect's at charges of +1, 0 and −1, and also as the trapped hole distorts it. The elements' energies are our DFT code's too, as the chemical potentials are. The structures, the spins, the orbitals that decide which states count and the relaxation that follows a capture are VASP's. So are r²SCAN's own gap and band edges above, and the energy by which the perfect crystal traps a carrier, which therefore compares only roughly with the energies here.", "At the level (0/−1) the hole is localised on a single O (one with 1 Hf and 1 Si neighbours). Its energy is taken from the orbital that it empties, in the distorted cell with that orbital filled, since r²SCAN would spread it out, and moves with the valence-band top from r²SCAN to HSE06. It isn't known whether the defect can turn positive, since no starting structure put a second hole into the first one's distortion.", "At a charge of −1, it has 4 O at 1.63 to 1.68 Å, where V had 4 O at 1.68 to 1.76 Å. At a charge of 0 the defect has the localised hole. 72% of its orbital is on one O, with 15% in all on two more O nearby. The first O's bond to Si, of 1.63 Å, lengthens by 0.03 Å, and its bond to Hf, of 1.97 Å, lengthens by 0.27 Å.", "At a charge of +1 it or the atoms near it can rearrange, but the best such structure that was found didn't come out stable: it has 4 O at 1.56 to 1.68 Å, where V had 4 O at 1.68 to 1.76 Å, and lies 0.3 Å off the site, and one O atom has moved 1.2 Å off its site.", "At a charge of 0 the defect can capture an electron from the conduction-band bottom, which frees 2.72 eV. The atoms then move, by 3.0 amu^½ Å in mass-weighted distance, and give 1.17 eV to phonons, so the emission peaks at 1.55 eV. Of that relaxation, 0.33 eV is the correction for the cell's size, mostly for the ions' polarisation beyond it. The motion and its forces are only those within the cell. By the forces that set off that motion, the phonons' mean energy is 65 meV, and so the Huang–Rhys factor is 18. That makes the band 0.65 eV wide at half its height in the cold, and 0.70 eV at 300 K. The two states' parabolas cross 0.51 eV up, which is the classical barrier to capture without light. Any error in HSE06's gap passes into these energies. Stiff modes rule the phonons' mean energy, so the Huang–Rhys factor is a lower bound. The electron is taken from its band's edge, though by this method it first traps itself in this crystal, by 0.27 eV, which would lower the zero-phonon line by as much. In our tests in GaN, this method's emission peaks were 0.15 to 0.9 eV too low.", "By this method a hole also traps itself in the perfect crystal, by 0.54 eV, so no more than the rest of its depth binds it to the defect.", "O₂ is taken as no richer than at 1000 K and 1 bar, and all else is at 0 K. With the Fermi level less than 0.59 eV below the conduction-band bottom its energy is below zero, so it would form until it had pushed the Fermi level back.", "With two or more holes, this defect may have a lower structure than the search found, since two O atoms can then bond, and not every pair was tried. So the values that this is likeliest to change aren't given, and the others are for the structures that were found."]}, "run_times": {"this_property": ["Our DFT code, HSE06 single point with band energies (40 atoms, 3×3×3 k-mesh, bands at 1 k-point): 2.8 min on 32 vCPUs (AMD EPYC).", "Our DFT code, r²SCAN single point with band energies, 2 runs (40 atoms, 32 k-points): 17 s (bands at 4 k-points) and 39 s (bands at 12 k-points) on 4 vCPUs.", "Our DFT code, r²SCAN DFPT Γ-point phonons, permittivity and Born charges with their ground state (40 atoms, 3×3×3 k-mesh, further k-points of its own for the field's response): 12 min on 4 vCPUs (Intel Xeon Platinum 8259CL).", "pydefect, finite-size charge corrections, 22 runs: 1 to 3 s each on 4 vCPUs (AMD EPYC), summing to 45 s.", "Our DFT code, r²SCAN single point, 5 runs (80 atoms, 1 k-point): from 35 s (charged cell) to 2.7 min (spin-polarised) on 4 vCPUs (Intel Xeon), summing to 6.9 min.", "Its runs, timed or not, include those on the perfect crystal, and any on an element, but not those behind its hull of competing phases."]}}